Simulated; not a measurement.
{"series": "Core levels of the products of the adsorption of the compounds MF3 on bare wurtzite ZnO(10-10)", "what_changes": "the central atom M", "about": "These values are gathered from the members' own records, and the series may have further members that aren't given here. A pair of members is compared in the methods that have both. The methods disagree on it if two put it in opposite orders, each by more than any stated margin, and it's otherwise too close to tell if one is within that margin. Signs are counted likewise. A percentage is null where the mean size is within the margin. Agreement between methods doesn't show that they're right.", "quantities": [{"quantity": "F 1s binding energy from the clean face's vacuum level, in eV", "methods_and_checks": ["Plane-wave PAW DFT in VASP 6.6.1, as the difference of total energies with and without a core hole, corrected on a surface for the hole's periodic images. Each functional takes the same structure, which r²SCAN+rVV10 in our DFT code relaxed, mostly from a learned potential's proposal. Each element's binding energies are tied to one measured line, so the functionals' agreement on their size shows little, and it's their changes between members that test them. The runs have a frozen core, and on our test molecules r²SCAN's 2p shifts of Al, Si, P and S were on average 6 to 7% larger than all-electron PySCF's, by up to 0.6 eV, and some metals' were off by as large a share or more. A small shift whose initial- and final-state parts nearly cancel can be off by a larger one. A member with unlike atoms of an element gives the sort that its note names. Unless the quantity names an element, that atom can be of another element from one member to the next, as the one that binds comes first. Outside metals each face has its own zero, its vacuum level, so a change of binding energy between faces includes that of their potentials, and spectra wouldn't show it as it stands. Members can differ in their site and coverage, and their own records have the known errors."], "members": [{"member": "NF3", "note": "1s of F, bonded to 2 Zn of the surface; its sort is unchecked against measurements", "r²SCAN": 688.95, "HSE06": 688.88, "PBEsol": 688.95}, {"member": "ClF3", "note": "1s of F, bonded to 2 Zn of the surface; its sort is unchecked against measurements", "r²SCAN": 688.86, "HSE06": 688.76, "PBEsol": 688.87}], "agreement": {"margin": 0.1, "all methods": {"on_each_member's_sign": {"agree": 2, "disagree": 0}, "on_each_pair's_order": {"agree": 0, "disagree": 0, "too_close_to_tell": 1}}, "HSE06 against r²SCAN": {"on_each_member's_sign": {"agree": 2, "disagree": 0}, "on_each_pair's_order": {"agree": 0, "disagree": 0, "too_close_to_tell": 1}, "mean_difference": -0.085, "mean_absolute_difference_as_percent_of_the_mean_size": 0.0, "mean_absolute_difference_in_changes_between_members_as_percent_of_their_mean_size": null}, "PBEsol against r²SCAN": {"on_each_member's_sign": {"agree": 2, "disagree": 0}, "on_each_pair's_order": {"agree": 0, "disagree": 0, "too_close_to_tell": 1}, "mean_difference": 0.005, "mean_absolute_difference_as_percent_of_the_mean_size": 0.0, "mean_absolute_difference_in_changes_between_members_as_percent_of_their_mean_size": null}}}, {"quantity": "shift of the named atom's line from the free molecule's, in eV", "methods_and_checks": ["Plane-wave PAW DFT in VASP 6.6.1, as the difference of total energies with and without a core hole, corrected on a surface for the hole's periodic images. Each functional takes the same structure, which r²SCAN+rVV10 in our DFT code relaxed, mostly from a learned potential's proposal. Each element's binding energies are tied to one measured line, so the functionals' agreement on their size shows little, and it's their changes between members that test them. The runs have a frozen core, and on our test molecules r²SCAN's 2p shifts of Al, Si, P and S were on average 6 to 7% larger than all-electron PySCF's, by up to 0.6 eV, and some metals' were off by as large a share or more. A small shift whose initial- and final-state parts nearly cancel can be off by a larger one. A member with unlike atoms of an element gives the sort that its note names. Unless the quantity names an element, that atom can be of another element from one member to the next, as the one that binds comes first. Outside metals each face has its own zero, its vacuum level, so a change of binding energy between faces includes that of their potentials, and spectra wouldn't show it as it stands. Members can differ in their site and coverage, and their own records have the known errors."], "members": [{"member": "NF3", "note": "1s of F, bonded to 2 Zn of the surface; counted from free NF3's F bonded to N; its sort is unchecked against measurements", "r²SCAN": -5.84, "HSE06": -5.97, "PBEsol": -5.82}, {"member": "ClF3", "note": "2p3/2 of Cl in ClF2, bonded to 2 F, and to O of the surface; counted from free ClF3's Cl bonded to 3 F; its own record has a doubt; its sort is unchecked against measurements. Its energy was slow to settle, probably as electrons drifted into a level that the hole pulls down, so every functional's value may include some or all of that transfer. Its values, but for PBEsol's, are from a second start, which stops sooner, with less transfer of electrons, and where a transfer is real the first may be the better.", "r²SCAN": -4.27, "HSE06": -3.72, "PBEsol": -4.38}], "agreement": {"margin": 0.1, "all methods": {"on_each_member's_sign": {"agree": 2, "disagree": 0}, "on_each_pair's_order": {"agree": 1, "disagree": 0}}, "HSE06 against r²SCAN": {"on_each_member's_sign": {"agree": 2, "disagree": 0}, "on_each_pair's_order": {"agree": 1, "disagree": 0}, "mean_difference": 0.21, "mean_absolute_difference_as_percent_of_the_mean_size": 6.7, "mean_absolute_difference_in_changes_between_members_as_percent_of_their_mean_size": 43.3}, "PBEsol against r²SCAN": {"on_each_member's_sign": {"agree": 2, "disagree": 0}, "on_each_pair's_order": {"agree": 1, "disagree": 0}, "mean_difference": -0.045, "mean_absolute_difference_as_percent_of_the_mean_size": 1.3, "mean_absolute_difference_in_changes_between_members_as_percent_of_their_mean_size": 8.3}}}, {"quantity": "shift from the substrate's own line, of a surface atom that the species has changed, in eV", "methods_and_checks": ["Plane-wave PAW DFT in VASP 6.6.1, as the difference of total energies with and without a core hole, corrected on a surface for the hole's periodic images. Each functional takes the same structure, which r²SCAN+rVV10 in our DFT code relaxed, mostly from a learned potential's proposal. Each element's binding energies are tied to one measured line, so the functionals' agreement on their size shows little, and it's their changes between members that test them. The runs have a frozen core, and on our test molecules r²SCAN's 2p shifts of Al, Si, P and S were on average 6 to 7% larger than all-electron PySCF's, by up to 0.6 eV, and some metals' were off by as large a share or more. A small shift whose initial- and final-state parts nearly cancel can be off by a larger one. A member with unlike atoms of an element gives the sort that its note names. Unless the quantity names an element, that atom can be of another element from one member to the next, as the one that binds comes first. Outside metals each face has its own zero, its vacuum level, so a change of binding energy between faces includes that of their potentials, and spectra wouldn't show it as it stands. Members can differ in their site and coverage, and their own records have the known errors."], "members": [{"member": "NF3", "note": "2p3/2 of surface Zn bonded to 3 O, and to F of the species; the mean of 2 at 0.21 and 1 at 0.73 in r²SCAN; its sort is unchecked against measurements", "r²SCAN": 0.38, "HSE06": 0.41, "PBEsol": 0.36}, {"member": "ClF3", "note": "2p3/2 of surface Zn bonded to 3 O, and to F of the species; the mean of 1 at 0.16 and 2 at 0.84 in r²SCAN; its sort is unchecked against measurements", "r²SCAN": 0.61, "HSE06": 0.66, "PBEsol": 0.55}], "agreement": {"margin": 0.1, "all methods": {"on_each_member's_sign": {"agree": 2, "disagree": 0}, "on_each_pair's_order": {"agree": 1, "disagree": 0}}, "HSE06 against r²SCAN": {"on_each_member's_sign": {"agree": 2, "disagree": 0}, "on_each_pair's_order": {"agree": 1, "disagree": 0}, "mean_difference": 0.04, "mean_absolute_difference_as_percent_of_the_mean_size": 8.1, "mean_absolute_difference_in_changes_between_members_as_percent_of_their_mean_size": 8.7}, "PBEsol against r²SCAN": {"on_each_member's_sign": {"agree": 2, "disagree": 0}, "on_each_pair's_order": {"agree": 1, "disagree": 0}, "mean_difference": -0.04, "mean_absolute_difference_as_percent_of_the_mean_size": 8.1, "mean_absolute_difference_in_changes_between_members_as_percent_of_their_mean_size": 17.4}}}]}